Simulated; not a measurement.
{"formula": "NaTbSi2O6", "space_group": "P-1", "property": "refractive index and optical absorption", "method": {"name": "r²SCAN by independent particles, moved to HSE06's gap, without excitons, local fields, phonons or spin–orbit coupling", "program": "our DFT code"}, "notes": ["The 4f electrons of Tb are held in the core, so every transition from or to them is missing, and the real crystal can absorb light below these onsets.", "The remaining notes are on the crystal's structure and ground state.", "Tb is calculated as trivalent, with its 4f electrons held in the core, so their moment and levels are left out. Its PAW file is pslibrary's, regenerated with an added f projector that was set by agreement with VASP.", "Tb's filled 4f level can really lie above the anions' bands, and narrow the gap greatly.", "The gap in r²SCAN is usually too narrow, unless a real 4f level lies inside it."], "structure": {"cell": {"a": 5.488, "b": 9.358, "c": 9.696, "alpha": 117.31, "beta": 97.05, "gamma": 100.05}, "sites": [["Na", "1a", 0, 0, 0], ["Na", "2i", 0.1677, 0.6036, 0.9372], ["Tb", "1g", 0, 0.5, 0.5], ["Tb", "2i", 0.3204, 0.7773, 0.3652], ["Si", "2i", 0.1062, 0.1177, 0.3657], ["Si", "2i", 0.227, 0.24, 0.8755], ["Si", "2i", 0.3946, 0.3614, 0.2507], ["O", "2i", 0.0188, 0.3233, 0.8347], ["O", "2i", 0.0329, 0.7565, 0.5158], ["O", "2i", 0.1053, 0.0365, 0.7883], ["O", "2i", 0.2456, 0.2887, 0.0643], ["O", "2i", 0.2609, 0.2115, 0.2829], ["O", "2i", 0.2988, 0.0504, 0.4465], ["O", "2i", 0.3063, 0.6134, 0.7272], ["O", "2i", 0.3037, 0.5258, 0.3601], ["O", "2i", 0.4978, 0.284, 0.8412]], "relaxed_in": "r²SCAN", "starting_structure": "a calculated one from the Materials Project"}, "values": {"refractive_index_at_long_wavelengths": 1.59, "electronic_permittivity": 2.52, "refractive_index_at_589_nm": 1.6, "refractive_index_at_589_nm_by_polarisation": {"at 35° from b": 1.59, "at 7° from c": 1.6, "nearly perpendicular to the bc plane": 1.61}, "birefringence_at_long_wavelengths": 0.012, "birefringence_at_589_nm": 0.013, "abbe_number": 66, "onset_of_direct_absorption_at_1_per_μm_eV": 6.95, "onset_above_band_gap_eV": 0.95, "onset_of_direct_absorption_at_10_per_μm_eV": 7.83, "direct_absorption_at_589_nm_per_μm": 0, "efficiency_of_an_ideal_solar_cell_0.5_μm_thick_by_direct_absorption_percent": 0.0}, "ground_state": {"method": "r²SCAN", "program": "our DFT code", "energy_above_hull_meV_per_atom": 1, "magnetic_order_without_4f_moments": "none"}, "notes_on_the_results": {"notes": ["Every transition is moved up by 1.09 eV, which makes the least direct gap 6.05 eV, as in HSE06. The band gap in HSE06 is 6.00 eV, and without phonons nothing is absorbed between the two.", "The transition across r²SCAN's least direct gap, at Γ, is weak: its Kane energy 2|p|²/m is 0.06 eV, as a mean over polarisations. That is summed over the 2 transitions within about 0.03 eV of the lowest. The first transition at that point whose mean Kane energy is 1 eV or more lies 1.16 eV higher.", "Direct absorption that is under 1 per μm, but can still matter in a thick piece, begins at the least direct gap of 6.05 eV.", "Some polarisation reaches 1 per μm at 6.54 eV, and at 7.22 eV all of them do, a spread of 0.69 eV. The first polarisation lies at 38° from b and the last along a, 44° apart.", "Up to 13 eV, the mean ε₂, smoothed, has a peak of 2.9 at 12.0 eV.", "The onsets share the error of HSE06's gap. In our tests on crystals other than halides to which it gave 4 to 6 eV, HSE06 missed 14 measured band gaps by 0.4 eV on average, nearly always too narrow, and 28 edges of absorption by as much, either way."], "on_the_method": {"known_error": "We have no test with 4f electrons held in the core, and in our tests on 54 other crystals with direct gaps over 1.2 eV, it missed the refractive index measured below the gap by 3% on average."}}, "run_times": {"this_property": ["Our DFT code, HSE06 single point with band energies (30 atoms, 12 k-points, bands at 4 k-points): 3.0 min on 16 vCPUs (AMD EPYC).", "Our DFT code, r²SCAN single point with independent-particle optics, 2 runs (30 atoms, 45 k-points): 20 s (1 k-point for the optics, 72 empty bands) and 6.7 min (106 empty bands) on 16 vCPUs (AMD EPYC).", "Together these used 2.7 vCPU-hours."]}}